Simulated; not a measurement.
{"formula": "AgInCr4S8", "space_group": "F-43m", "property": "Bader charges", "method": {"name": "r²SCAN, with Bader's analysis of the density", "program": "our DFT code", "known_error": "In our tests on over 100 crystals, our DFT code's and VASP's mean charges of an element differed by 0.01 e in the median, and by about 0.3 e at most, in perchlorates, where our DFT code's match a calculation with all the electrons."}, "notes": ["Sites are numbered by element in the order of the structure's list, and are given only where an element's atoms differ by 0.05 e or more.", "A Bader charge is not an oxidation state: in a salt it's usually smaller, and in an alloy it also counts how the atoms share the space.", "Our own script averages the atoms' charges, and gives any maximum of the density on a bond between two like atoms of a non-metal or metalloid to those atoms.", "The remaining notes are on the crystal's structure and ground state.", "r²SCAN can choose the wrong magnetic order, or give one to a crystal that really has none."], "caution": "The crystal's structure or ground state is in some doubt; see the notes after the results.", "structure": {"cell": {"a": 10.245}, "sites": [["Ag", "4a", 0, 0, 0], ["In", "4c", 0.25, 0.25, 0.25], ["Cr", "16e", 0.6291, 0.6291, 0.6291], ["S", "16e", 0.3891, 0.3891, 0.3891], ["S", "16e", 0.8606, 0.8606, 0.8606]], "relaxed_in": "r²SCAN", "starting_structure": "a calculated one from the Materials Project"}, "values": {"mean_charges_e": {"Ag": 0.46, "In": 1.37, "Cr": 1.42, "S": -0.94}, "charges_of_unlike_sites_e": {"S1": -0.98, "S2": -0.89}, "mean_basin_volumes_Å3": {"Ag": 21.3, "In": 18.8, "Cr": 9.9, "S": 23.6}}, "ground_state": {"method": "r²SCAN", "program": "our DFT code", "energy_above_hull_meV_per_atom": 0, "magnetic_order": "ferromagnetic"}, "notes_on_the_results": {"notes": ["The remaining notes are on the crystal's structure and ground state.", "The gap depends on the magnetic order: on the k-points of the final runs in r²SCAN, an order with opposed spins at +5.1 meV per Cr has a gap about 0.7 eV wider than the given order's.", "Without a U, the gap in r²SCAN of a compound with moments on an open d shell can be several times too narrow."]}, "run_times": {"this_property": ["Our DFT code, r²SCAN single point with Bader charges (14 atoms, 6×6×6 k-mesh, spin-polarised): 61 s on 4 vCPUs (AMD EPYC)."]}}